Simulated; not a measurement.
{"formula": "TlNiIO6", "space_group": "P312", "property": "relaxed structure and formation energy", "method": {"name": "r²SCAN", "program": "our DFT code", "known_error": "On oxides and halides in our tests, it missed measured formation enthalpies by 0.07 eV per atom and volumes by 1% on average. Its competing phases and elements may have used any of our builds. Put on one zero, their energies agreed within 0.13 meV per atom in nine of ten, but about one magnetic run in fifty ended in another state."}, "notes": ["A learned potential took the relaxation's first steps, and DFT finished it. No distortion of lower symmetry was looked for, except any that an order of spins or orbitals brings, so the crystal may be unstable against one.", "The values with spin–orbit coupling rest on a further run, with no atom moved and the spins started along c. All the others leave it out. In our tests on six compounds, our DFT code and VASP differed by 0.01 eV per atom on average in the coupling's effect on the formation energy.", "The hull is built from a list of measured and predicted phases of these elements, in the same method. Most of those were relaxed by a learned potential and then loosely by DFT, which in a few left the potential's cell as it was.", "In our tests the cohesive energies of 22 transition metals missed by 0.4 eV per atom on average, and a compound carries its elements' errors in proportion.", "Without spin–orbit coupling, which lowers free atoms of Tl, Pb, Bi and Po, the cohesive energy is too high.", "Our list of phases has no other structure of this formula, so none was compared.", "Without a U, r²SCAN can turn an insulating oxide or halide with moments into a metal.", "r²SCAN can give a metal moments that are too large, or that the real one lacks, and can choose the wrong order."], "caution": "Some of these results are doubtful; see the notes after them.", "structure": {"cell": {"a": 5.148, "c": 4.744}, "sites": [["Tl", "1a", 0, 0, 0], ["Ni", "1d", "1/3", "2/3", 0.5], ["I", "1f", "2/3", "1/3", 0.5], ["O", "6l", 0.3731, 0.0176, 0.7233]], "relaxed_in": "r²SCAN", "before_relaxation": {"source": "a calculated one from the Alexandria database", "space_group": "P312", "cell": {"a": 5.225, "c": 4.79}, "sites": [["Tl", "1a", 0, 0, 0], ["Ni", "1d", "1/3", "2/3", 0.5], ["I", "1f", "2/3", "1/3", 0.5], ["O", "6l", 0.3742, 0.0191, 0.7238]]}}, "values": {"formation_energy_eV_per_atom": -0.662, "energy_above_hull_meV_per_atom": 0, "cohesive_energy_eV_per_atom": 3.44, "band_gap_eV": 0.0, "states_at_fermi_level_per_eV_per_atom": 0.07, "unenhanced_sommerfeld_coefficient_mJ_per_K2_per_mol_of_atoms": 0.16, "density_g_per_cm3": 7.41, "volume_Å3_per_atom": 12.1, "magnetic_order": "antiferromagnetic", "kind_of_order_is_decided_in_this_method": false, "net_moment_μB_per_formula_unit": 0.0, "formation_energy_with_spin_orbit_eV_per_atom": -0.638, "band_gap_with_spin_orbit_eV": 0.0, "states_at_fermi_level_with_spin_orbit_per_eV_per_atom": 0.06, "dimensions_of_bonding": 3, "is_polar": false, "nearest_neighbours_Å": {"I–O": 1.9, "Ni–O": 2.01, "Tl–O": 2.29}, "neighbours": {"Tl": "6 O at 2.29 Å [TlO₆ octahedron]", "Ni": "6 O at 2.01 Å [NiO₆ octahedron, angles 78 to 95°]", "I": "6 O at 1.90 Å [IO₆ octahedron, angles 84 to 93°]", "O": "1 I at 1.90 Å, 1 Ni at 2.01 Å (I–O–Ni 99°) and 1 Tl at 2.29 Å"}, "shortest_distances_of_other_pairs_Å": {"Tl–Ni": 3.8}, "lowest_mixture_of_other_formulas": [{"formula": "Ni(IO3)2", "space_group": "P2_1", "share_of_atoms": 0.417, "formation_energy_eV_per_atom": -0.526, "structure_is_from": "the Materials Project"}, {"formula": "Tl6IO12", "space_group": "R-3", "share_of_atoms": 0.352, "formation_energy_eV_per_atom": -0.712, "structure_is_from": "Alexandria"}, {"formula": "Ni2O3", "space_group": "R-3c", "share_of_atoms": 0.162, "formation_energy_eV_per_atom": -1.069, "structure_is_by_analogy": true}, {"formula": "O2", "space_group": "C2/m", "share_of_atoms": 0.069, "formation_energy_eV_per_atom": -0.028, "structure_is_from": "the Materials Project"}], "energy_above_that_mixture_meV_per_atom": -17}, "repeats": [{"of": "relaxation and ground state", "report": ["VASP relaxed TlNiIO₆ again in r²SCAN, from our DFT code's structure but with its own starting spins, with VASP's own PAW files and energies of the elements. Our DFT code's values are in brackets.", "It has space group P312, with a = 5.144 Å (5.148 Å), c = 4.741 Å (4.744 Å), and no atom shifted by more than 0.006 Å within the cell.", "Formation energy: −0.691 eV per atom (−0.662).", "Volume: 12.07 Å³ per atom (12.10).", "Gap: 0.00 eV (0.00).", "Net moment: 1.99 μB per formula unit (0.00).", "Largest site moment: 1.62 μB (1.62).", "Magnetism: undecided, since the lowest states are too close to rank with confidence. One has opposed spins and no net moment, and the results here are for another, which is ferromagnetic, with a net moment of 1.99 μB per formula unit (μ₀M = 0.214 T). The moments within atomic spheres, whose radii are about 0.4 of each atom's shortest bond and so grow with it, are Ni 1.62, O 0.05 μB.", "No state is clearly lower than this one, of those found from six collinear starts. On the structure relaxed from parallel spins, rougher runs with fewer k-points give the states these energies in meV per Ni, by the share of Ni–Ni pairs that are opposed: all at 4.74 Å and none at 5.14 Å, −2.6; none at 4.74 Å and 2/3 at 5.14 Å, −1.1; parallel, 0; half at 4.74 Å and 2/3 at 5.14 Å, +0.2. With the full k-points, and relaxed only where that promised a gain, the best other state lies 0.3 meV per Ni lower. That is within these runs' error, and here parallel spins are shown. The list leaves out further states, from +0.6 up."], "run_times": {"this_calculation": ["The learned potential PET-OMat, finite-difference Hessian to precondition DFT's relaxation (9 atoms): 9 s on 4 vCPUs (AMD EPYC)."]}}], "notes_on_the_results": {"notes": ["The states at the Fermi level are averaged over about 0.1 eV. Its bands overlap so little that this average may be what gives it most of them, so they and the Sommerfeld coefficient are only rough.", "Through its 6 O, Tl shares corners with 6 Ni and 6 I. Through its 6 O, Ni shares edges with 3 I, and corners with 6 Tl. Through its 6 O, I shares edges with 3 Ni, and corners with 6 Tl.", "The formation energy is relative to hcp Tl, ferromagnetic fcc Ni, solid I₂ and O₂ molecules.", "The relaxed crystal is itself among the listed phases, one from Alexandria.", "The magnetic order is undecided, since the lowest states are too close to rank with confidence.", "It has no gap, as the valence and conduction bands overlap, by at least 0.06 eV.", "With spin–orbit coupling it has no gap, as the valence and conduction bands overlap by at least 0.06 eV. Without it there is none, as they overlap by at least 0.06 eV. The two overlaps come from different k-points, so a change in them needn't all be the coupling's."]}, "run_times": {"relaxation_and_ground_state": ["The learned potential PET-OMat, first guess at the structure, which DFT may not use (9 atoms): 12 s on 4 vCPUs (AMD EPYC).", "Our DFT code, r²SCAN single point, 7 runs: from 7 s (9 atoms, 96 k-points, spin-polarised) to 19 s (9 atoms, 7×7×7 k-mesh, spin-polarised, light settings) on 4 vCPUs, summing to 85 s.", "Our DFT code, r²SCAN single point, 5 runs (spin-polarised): from 8 s (9 atoms, 1,100 k-points) to 47 s (18 atoms, 550 k-points) on 16 vCPUs (AMD EPYC), summing to 2.0 min.", "Our DFT code, r²SCAN relaxation (9 atoms, 392 k-points, spin-polarised, 6 steps): 9 s on 16 vCPUs (AMD EPYC).", "Our DFT code, r²SCAN single point with band energies, 3 runs (18 atoms, 550 k-points, spin-polarised): from 33 s (bands at 33 k-points) to 77 s (bands at 309 k-points) on 16 vCPUs (AMD EPYC), summing to 2.6 min.", "Our DFT code, r²SCAN single point with density of states (18 atoms, 96 k-points, 768-point k-mesh for the density of states, spin-polarised): 65 s on 16 vCPUs (AMD EPYC).", "Our DFT code, r²SCAN+SOC single point with density of states (18 atoms, 96 k-points, 768-point k-mesh for the density of states): 26 s on one H100 GPU.", "Our DFT code, r²SCAN+SOC single point with band energies (18 atoms, 96 k-points, bands at 15 k-points): 2.2 min on 16 vCPUs (AMD EPYC).", "Together these used 2.2 vCPU-hours and 26 s of an H100."]}}